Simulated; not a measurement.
{"step": "AlH2(iPr-amd)* → AlH(iPr-amd)* + H*", "abbreviations": {"iPr-amd": "N,N'-diisopropylacetamidinate, C8H17N2"}, "face": "Cu(111)", "about": "Part of a network of reactions for the thermal atomic layer deposition of Cu on itself. The slab was cut from the crystal at rev-vdW-DF2's lattice (a = 3.608 Å), and is 6.2 Å thick, with its lowest 50% of atoms held. In rev-vdW-DF2's tests of this slab with Cl, CO and an adatom, a finer k-mesh than the energies' moved an energy of adsorption by up to 0.02 eV (1.4%), a wider cell (where the site was the same) by 0.03 eV (2.2%), and more held layers by 0.04 eV (3.0%), where the percentages are of those energies' mean size.", "method": "Plane-wave PAW DFT in our DFT code. rev-vdW-DF2 made the structures and vibrations, from starts that learned potentials proposed, and r²SCAN+rVV10, optB88-vdW and RPBE are single points on those structures. optB88-vdW is close kin to rev-vdW-DF2, so their agreement shows little, and RPBE has no dispersion, so it binds large fragments too weakly. A star marks what is adsorbed. Each fragment is alone in its cell on a clean face, where a film that grows is crowded and rough. Energies are electronic, with no zero-point energy unless they say so. The slab is Cu100, with its lowest 50 atoms held, in a cell of 1.41 nm² by 25 Å, with a dipole correction. Its k-mesh is 2×2 shifted for structures and 3×3 shifted for energies, which are extrapolated from a Gaussian smearing of 0.2 eV. Each energy had a search for lower electronic states. rev-vdW-DF2's also tested for a magnet, and the other methods have spin only where it found one. Wavenumbers are with the slab held still, so by the reduced mass the stretch of a bond to one of its atoms is too low, by up to about half where that atom is much the lighter. Reactants and products are each at their lowest found, and apart, from runs that aren't among those timed here. Free molecules and solids were relaxed in rev-vdW-DF2 too, in cells and meshes of their own, and each method has one cutoff for them and the slab. Atoms count as bonded within 1.22 times the sum of their covalent radii plus 0.1 Å, and hollows of different stacking aren't told apart.", "search": "The learned potential PET-MAD began 18 scans and 40 guesses with the bonds half made, and refined the lowest, which it also tried at 24 other places. Another learned potential climbed from 32 copies of the lowest tops. DFT tried 2 of the lowest paths, and a lower one may exist. Moves between sites and conformers are taken to be faster than the step. One calculator jumped between all these structures, which is the likely cause of any warning on its trajectory's energy.", "known_errors": ["Against 15 barriers of small molecules on Ru, Rh, Ir and NiAl, derived from measurements (three are those of functionals that match molecular beams, one of them RPBE), the mean absolute error was 0.41 eV (46% of the mean size) in rev-vdW-DF2, 0.50 (55%) in r²SCAN+rVV10, 0.35 (39%) in optB88-vdW and 0.16 (18%) in RPBE. On average rev-vdW-DF2 put the 7 from the gas 0.56 eV (77%) too low, the 5 splittings on the surface 0.29 eV (31%) too low and the 3 recombinations 0.28 eV (22%) too high. In rev-vdW-DF2, 29 differences between them of over 0.2 eV (0.87 on average) were 58% off, and 86% had the right sign. So rev-vdW-DF2 missed our pass mark (0.2 eV and 25%, with differences under 50% off and 85% right in sign). RPBE met it. Trends between faces are barely tested. No measured case had a halogen, a precursor or a large ligand, or was on Mo or a silicide.", "In all 26 whole reactions that were checked against tabulated enthalpies (of metal halides, carbonyls and RuO₄), all four methods put the way from the gaseous precursor to the film too far uphill, by a mean 1.6 to 1.9 eV a molecule (47% to 57% of the mean size). Their spread doesn't show this error, and how it's shared among the steps is unknown.", "A random 162 steps were searched again on PET-MAD alone, about three times as hard and from another seed. In rev-vdW-DF2 its top was over 0.1 eV lower (about 14% of a typical barrier) in 24, and that much higher in 11. Only 10 of the lower ones were converged saddles that lead to the products, and those were at most 0.5 eV lower.", "As a test of the program alone, VASP made r²SCAN+rVV10 single points on the same structures for 1099 steps of smaller fragments without spin. Its barriers differed from our DFT code's by a mean 0.004 eV (0.6% of their mean size), and by at most 0.03."], "outcome": "The top is a saddle that was converged on DFT's forces, with a negative curvature along its mode. DFT relaxations from its two sides gave the structures before and after it. Those could stop at 0.05 eV/Å, so either may be a shelf and no true minimum.", "top_above_the_reactants_eV": {"rev-vdW-DF2": 0.02, "r²SCAN+rVV10": 0.0, "optB88-vdW": 0.03, "RPBE": 0.07, "range": "0.07 eV, of values near zero (0.03 eV without RPBE)"}, "top_above_the_free_molecule_eV": {"rev-vdW-DF2": -1.76, "r²SCAN+rVV10": -2.27, "optB88-vdW": -1.77, "RPBE": -0.42, "range": "1.85 eV, 119% of their mean size (0.51 eV without RPBE)", "signs": "agree"}, "reaction_energy_eV": {"rev-vdW-DF2": -0.32, "r²SCAN+rVV10": -0.4, "optB88-vdW": -0.32, "RPBE": -0.18, "range": "0.22 eV, 72% of their mean size (0.08 eV without RPBE)", "signs": "agree"}, "rates": {"about": "By transition-state theory, at kT/h over the highest in free energy of the top and the two sides, with no tunnelling, diffusion or count of equivalent paths. Where two fragments meet, a constant is per site, and is to be multiplied by both coverages. The adsorbate's atoms vibrate harmonically on a rigid slab, with imaginary modes and those under 50 cm⁻¹ raised to that, which understates the entropy of what is loosely bound.", "°C": [200, 300, 400], "forward": {"rev-vdW-DF2_zero_point_change_to_the_top_eV": -0.05, "rev-vdW-DF2_prefactor_over_the_top_at_300_°C_per_s": "6.6e+12", "log10_rate_constant_per_s": {"rev-vdW-DF2": [13.0, 13.1, 13.1], "r²SCAN+rVV10": [13.0, 13.1, 13.1], "optB88-vdW": [13.0, 13.0, 13.1], "RPBE": [12.6, 12.7, 12.8], "range": [0.4, 0.4, 0.3], "range_without_RPBE": [0.0, 0.1, 0.0]}}, "backward": {"rev-vdW-DF2_zero_point_change_to_the_top_eV": -0.03, "rev-vdW-DF2_prefactor_over_the_top_at_300_°C_per_s": "2.2e+13", "log10_rate_constant_per_s": {"rev-vdW-DF2": [9.8, 10.6, 11.1], "r²SCAN+rVV10": [9.0, 9.9, 10.5], "optB88-vdW": [9.9, 10.6, 11.0], "RPBE": [10.9, 11.4, 11.8], "range": [1.9, 1.5, 1.3], "range_without_RPBE": [0.9, 0.7, 0.6]}}, "from_the_gas": {"about": "Of an ideal gas that is trapped at every collision, and then either leaves or takes this step, on 15 sites a nm².", "collisions_per_site_and_s_at_10_Pa": [6200.0, 5600.0, 5200.0], "log10_chance_per_collision": {"rev-vdW-DF2": [0.0, 0.0, 0.0], "r²SCAN+rVV10": [0.0, 0.0, 0.0], "optB88-vdW": [0.0, 0.0, 0.0], "RPBE": [-0.6, -1.2, -1.6], "range": [0.6, 1.2, 1.6], "range_without_RPBE": [0.0, 0.0, 0.0]}}}, "in_rev-vdW-DF2": {"apart": {"AlH2(iPr-amd)*": "Al to 3 Cu; H to 1 Cu (×2)", "AlH(iPr-amd)*": "Al to 3 Cu; H to 1 Cu", "H*": "H to 3 Cu"}, "along_the_path": {"before": {"eV_against_the_top_on_the_structures_mesh": -0.01, "parting_Al1–H30_Å": 1.8, "bonded": "Al to 3 Cu; H to 1 Cu (×2)"}, "top": {"eV_against_the_top_on_the_structures_mesh": 0.0, "parting_Al1–H30_Å": 1.97, "bonded": "Al to 3 Cu; H to 1 Cu (×2)"}, "after": {"eV_against_the_top_on_the_structures_mesh": -0.23, "parting_Al1–H30_Å": 3.0, "bonded": "Al to 3 Cu; H to 1 Cu; H to 3 Cu"}}, "at_the_top": {"bonds_to_the_slab_Å": {"Al1–Cu(s)": [2.39, 2.46, 2.8], "H29–Cu(s)": [1.63], "H30–Cu(s)": [1.59]}, "own_bonds_Å": {"Al1–C6": 2.34, "C2–C6": 1.5, "Al1–N7": 1.91, "C6–N7": 1.34, "N7–C8": 1.46, "C8–C10": 1.53, "C8–C14": 1.53, "Al1–N18": 1.92, "C6–N18": 1.34, "N18–C19": 1.46, "C19–C21": 1.53, "C19–C25": 1.53, "Al1–H29": 1.77, "Al1–H30": 1.97}, "bader_charge_e": 0.43, "bader_charges_e": {"Al1": 2.21, "C2": 0.02, "C6": 0.97, "N7": -1.37, "C8": 0.38, "C10": 0.02, "C14": 0.02, "N18": -1.36, "C19": 0.39, "C21": 0.02, "C25": 0.02}, "work_function_eV": {"clean": 5.04, "with_it": 3.76}, "d_band_centre_of_the_bonded_atoms_when_clean_eV": -2.45, "largest_move_of_a_slab_atom_Å": 0.11, "wavenumbers_cm-1": "149i 16 25 30 48 54 59 70 76 99 131 148 183 211 221 231 233 247 265 271 289 333 358 376 404 415 437 468 504 545 574 670 795 825 863 897 901 915 923 923 1004 1011 1073 1084 1107 1116 1123 1149 1156 1247 1293 1309 1322 1336 1342 1346 1347 1352 1367 1368 1407 1424 1424 1428 1429 1439 1441 1445 1448 1451 1464 1492 1497 2846 2899 2915 2928 2934 2939 2956 2988 2996 3001 3004 3008 3008 3012 3014 3020 3087", "structure_Å": "Al1 0.00 0.00 2.03; C2 0.11 1.08 5.70; H3 -0.19 0.26 6.36; H4 -0.61 1.90 5.84; H5 1.10 1.44 6.01; C6 0.11 0.63 4.28; N7 1.08 0.83 3.37; C8 2.36 1.51 3.50; H9 2.77 1.49 2.47; C10 3.36 0.75 4.38; H11 4.35 1.21 4.30; H12 3.07 0.74 5.44; H13 3.45 -0.30 4.04; C14 2.23 2.99 3.87; H15 3.20 3.50 3.74; H16 1.92 3.14 4.92; H17 1.50 3.49 3.22; N18 -0.91 -0.05 3.72; C19 -2.19 -0.34 4.34; H20 -2.05 -0.40 5.43; C21 -3.21 0.76 4.03; H22 -3.39 0.82 2.95; H23 -2.85 1.75 4.37; H24 -4.17 0.55 4.53; C25 -2.68 -1.70 3.84; H26 -2.83 -1.68 2.75; H27 -1.96 -2.50 4.07; H28 -3.65 -1.96 4.30; H29 0.49 -1.68 1.73; H30 -1.02 1.55 1.37; Cu(s) -0.90 0.82 -0.03; Cu(s) 0.42 -1.47 0.11; Cu(s) 1.71 0.78 -0.05"}}, "notes": ["Whatever has over nine atoms other than H is in a wider cell than the rest. Each energy is taken against its own cell's clean slab.", "No barrier was sought between the gas and its adsorbed state."], "run_times": ["a search for a fragment's poses with the learned potential PET-MAD (130 atoms): 2,020 s on 16 vCPUs (Intel Xeon).", "a search for a step's saddles with the learned potential PET-MAD (130 atoms): 2,419 s on 16 vCPUs (AMD EPYC).", "rev-vdW-DF2 search for a saddle and its ends in our DFT code, with the learned potential PET-MAD choosing the steps, 2 runs (130 atoms): 3,717 to 6,827 s each on 16 vCPUs (AMD EPYC, Intel Xeon).", "rev-vdW-DF2 relaxation of a slab in our DFT code (100 atoms): 52 s on 16 vCPUs (AMD EPYC).", "rev-vdW-DF2 single point on a slab in our DFT code, with a search for lower electronic states, 3 runs (100 to 130 atoms): 39 to 812 s each on 16 vCPUs (AMD EPYC, Intel Xeon).", "r²SCAN+rVV10 single point on a slab in our DFT code, with a search for lower electronic states, 2 runs (100 to 130 atoms): 264 to 352 s each on 16 vCPUs (AMD EPYC).", "optB88-vdW single point on a slab in our DFT code, with a search for lower electronic states, 2 runs (100 to 130 atoms): 180 to 194 s each on 16 vCPUs (AMD EPYC, Intel Xeon).", "RPBE single point on a slab in our DFT code, with a search for lower electronic states, 2 runs (100 to 130 atoms): 118 to 854 s each on 16 vCPUs (Intel Xeon).", "searches for saddles and their ends with a learned potential, and not DFT (130 atoms): 31 s on one shared H100.", "rev-vdW-DF2 force constants of an adsorbate by finite differences in our DFT code, 5 runs (130 atoms): 1,264 to 2,649 s each on 16 vCPUs (AMD EPYC, Intel Xeon)."]}